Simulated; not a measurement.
{"formula": "Sc2Pt2In", "space_group": "P4/mbm", "property": "surface energy and work function", "of": {"face": "(2 0 1)", "termination": "Pt, with Sc at 0.24 Å beneath it as cut"}, "method": {"name": "r²SCAN on a slab", "program": "dft", "known_error": "In our r²SCAN tests, work functions were 0.2 eV too low on average and up to 0.7 (37 faces of 16 crystals), and five elements' mean surface energies within 21% of measurement; compounds' are untested."}, "notes": ["The surface stress is rough: in our test on one face of a metal, it went from 0.8 to 1.9 N/m with the mesh and the thickness.", "The cut breaks 15.8 Sc–Pt (2.73 to 2.81 Å), 10.5 Sc–In (3.28 Å), 7.9 Sc–Sc (3.34 to 3.53 Å), 5.3 Pt–In (2.95 Å) and 2.6 In–In (3.34 Å) bonds per nm², for the two new faces together.", "The slab is bare and stoichiometric. A learned potential (PET-OMat) chose its cut and starting positions, from which r²SCAN relaxed it. A reconstruction may have been missed, and no other thickness was tried.", "The values leave out spin–orbit coupling."], "structure": {"cell": {"a": 7.553, "c": 3.336}, "sites": [["Sc", "4g", 0.165, 0.665, 0], ["Pt", "4h", 0.3673, 0.8673, 0.5], ["In", "2b", 0, 0, 0.5]], "relaxed_in": "r²SCAN", "starting_structure": "a calculated one from the Alexandria database", "slab": {"atoms": 50, "thickness_A": 12.5, "surface_cell": {"a": 7.55, "b": 10.08, "gamma": 90.0}}}, "values": {"surface_energy_J_per_m2": 1.25, "work_function_eV": 3.89, "tensile_surface_stress_averaged_over_directions_N_per_m": 1.1, "outer_atoms_move_out_from_slab_middle_A": {"Pt": -0.26}}, "ground_state": {"method": "r²SCAN", "program": "dft", "energy_above_hull_meV_per_atom": 1, "magnetic_order": "none"}, "run_times": {"this_property": ["The learned potential PET-OMat, first guess at the structure, which DFT may not use (10 atoms): 10 s on 4 vCPUs (AMD EPYC).", "The learned potential PET-OMat, screening and relaxations of candidate slabs, 3 runs (at most 112 atoms): from 51 s (1 face) to 3.5 min (9 faces) on 16 vCPUs, summing to 5.3 min.", "r²SCAN relaxation in a fixed cell, 5 runs (cell with vacuum): from 81 s (20 atoms, 55 k-points, 5 steps) to 1.8 min (30 atoms, 44 k-points, 6 steps) on 16 vCPUs, summing to 7.4 min.", "r²SCAN single point, 9 runs: from 29 s (10 atoms, 1,224 k-points) to 2.9 min (20 atoms, 136 k-points, cell with vacuum) on 16 vCPUs (Intel Xeon), summing to 13 min.", "Together these used 6.9 vCPU-hours.", "These runs were for 5 cuts of its faces together."]}}